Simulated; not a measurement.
{"material": "amorphous Sb₁₉As₁₁Te₇₀", "family": "infrared chalcogenide glasses", "design": {"base": "Te", "second": "As", "second_percent": 11, "third": "Sb", "third_percent": 19, "fourth": null, "fourth_percent": 0}, "nominal_atomic_percent": {"As": 11.0, "Sb": 19.0, "Te": 70.0}, "method": "One cell of this glass, which learned potentials quenched from the melt and DFT then relaxed. One cell's values scatter about the glass's. The melts were cooled under a load, which was chosen to bring six trial glasses near their measured densities. So fast a quench leaves more disorder than a real glass has, and the composition may really crystallise or unmix. VASP then calculated the cells in r²SCAN+rVV10 at one k-point, without spin. A cell counts as relaxed if no force is over 0.15 eV/Å. A learned potential proposes how the ions follow a strain or a field, and directions in which it slides are pinned. That can leave one cell's modulus a fifth too high. The moduli are Voigt's averages, an upper bound. Neighbours are counted within 0.4 Å of the sum of their covalent radii but not across four-membered rings, and their means are over the atoms. The mean bond length averages each kind of bond's median. The formation energy is from the elements' crystals and molecules, whose runs had their own cutoff and k-meshes, with no correction. The electrons' responses are plain r²SCAN's. The spectrum is of independent electrons on a finer mesh, with the empty bands raised by HSE06's shift. Tauc's line is fitted where α is 100,000 to 400,000 per cm. The index is at 1550 nm, from that spectrum alone. The index leaves out the defects' absorption, below the Tauc gap or under 0.25 eV in r²SCAN. A nearly gapless cell's index can be a fifth from the others'.", "check_against_measurements": {"summary": "Against measurements on chalcogenide films and glasses, this method's mean error, and its root-mean-square error in a change, were: density 3% low and 4% (32 cases, and 1 with no value); Young's modulus 14% low and 20% (32 cases); index 7% high and 11% (18 cases); dielectric constant κ 4% high and 24% (8 cases, and 2 with no value); Tauc gap 22% low and 29% (27 cases). Over amorphous materials of all sorts, they were 1% high and 2% for 50 bond lengths, and 1% high and 13% for 53 coordination numbers. Between like materials the Tauc gap did no better than predicting no change. There were too few cases to judge dielectric constant κ. No formation energy or thermal conductivity was compared.", "properties": {"density": {"bar": "met", "least_change_taken_as_resolved": "10%"}, "Young's modulus": {"bar": "missed, with an error in a change of 20%, against a bar of 13% and 44% for predicting no change", "least_change_taken_as_resolved": "22%"}, "refractive index": {"bar": "missed, with an error in a change of 11%, against a bar of 3.5% and 22% for predicting no change", "least_change_taken_as_resolved": "13%"}, "mean bond length": {"bar": "missed, with an error in a change of 2.7% among films, against a bar of 2% and 22% for predicting no change", "least_change_taken_as_resolved": "4%"}, "mean coordination number": {"bar": "missed, with an error in a change of 13% (15% among films), against a bar of 10% and 69% for predicting no change", "least_change_taken_as_resolved": "17%"}}, "failed": {"Tauc gap, between like materials": "an error in a change of 29%, against a bar of 9% and 24% for predicting no change"}}, "atoms_in_the_cell": {"As": 11, "Sb": 19, "Te": 70}, "density_g_per_cm3": 5.764, "youngs_modulus_gpa": 17.412, "mean_coordination": 2.48, "mean_bond_length_angstrom": 2.829, "formation_energy_ev_per_atom": 0.066, "bulk_modulus_gpa": 17.164, "shear_modulus_gpa": 6.541, "failures": [], "structure_from_the_learned_potential": {"cubic_cell_side_angstrom": 14.96, "positions_angstrom": {"As": [[6.373, 14.849, 2.172], [3.812, 8.336, 5.814], [11.011, 0.467, 1.239], [2.278, 9.772, 2.969], [4.597, 6.668, 1.898], [1.399, 1.719, 3.987], [7.586, 7.137, 8.847], [2.98, 1.389, 2.076], [2.087, 14.719, 5.353], [2.756, 3.3, 5.312], [7.479, 1.636, 0.834]], "Sb": [[7.649, 7.32, 2.933], [4.006, 12.838, 11.4], [5.43, 3.285, 11.926], [0.036, 10.811, 6.18], [10.675, 7.174, 14.042], [14.652, 13.066, 2.834], [7.428, 2.906, 7.538], [11.781, 8.007, 7.822], [0.649, 13.017, 11.529], [9.655, 12.132, 7.592], [13.561, 4.015, 9.27], [12.85, 4.531, 1.201], [0.349, 6.599, 8.23], [10.223, 0.545, 9.519], [13.309, 12.958, 13.456], [2.511, 6.369, 0.079], [4.845, 9.618, 14.331], [6.113, 9.38, 10.667], [3.915, 1.508, 8.515]], "Te": [[13.791, 4.535, 5.02], [9.334, 9.085, 9.339], [9.532, 3.397, 9.346], [13.21, 7.34, 1.031], [5.276, 1.545, 14.411], [6.949, 3.423, 2.743], [13.903, 8.675, 9.729], [8.375, 6.597, 12.288], [3.019, 7.443, 8.165], [7.216, 12.811, 0.685], [13.588, 4.098, 13.44], [0.783, 4.632, 2.086], [6.348, 6.059, 14.908], [6.41, 0.582, 11.578], [9.8, 4.624, 0.467], [3.426, 10.022, 11.492], [8.452, 5.905, 6.69], [13.389, 1.139, 2.151], [11.8, 4.032, 7.052], [6.989, 0.273, 8.736], [6.139, 5.975, 5.1], [11.516, 12.652, 9.87], [4.078, 3.804, 2.503], [6.736, 12.112, 10.7], [5.424, 9.241, 2.331], [2.553, 13.337, 3.126], [1.42, 2.562, 7.552], [1.309, 2.44, 0.256], [11.939, 6.087, 10.323], [11.662, 11.959, 3.532], [12.662, 1.841, 4.768], [11.094, 12.775, 0.902], [9.339, 9.062, 0.765], [11.289, 9.541, 12.141], [14.601, 10.22, 3.147], [14.535, 13.672, 5.814], [11.902, 10.723, 6.506], [4.47, 6.436, 12.771], [10.201, 12.437, 12.303], [11.994, 1.097, 13.832], [14.947, 6.55, 13.015], [11.345, 8.148, 3.184], [0.566, 10.889, 9.136], [14.081, 7.534, 5.809], [7.943, 14.818, 4.335], [10.242, 5.599, 3.479], [6.173, 12.293, 7.483], [2.134, 7.335, 3.949], [0.458, 14.788, 9.372], [2.901, 10.855, 5.667], [9.387, 2.333, 4.034], [8.709, 11.732, 4.251], [2.751, 2.289, 11.382], [7.712, 9.959, 13.526], [4.772, 1.62, 5.677], [6.086, 9.227, 7.745], [2.031, 0.165, 13.228], [1.838, 9.089, 0.192], [2.984, 13.521, 8.622], [1.748, 5.898, 11.02], [9.109, 3.942, 12.7], [10.543, 14.702, 6.748], [12.82, 1.439, 10.403], [5.343, 4.189, 8.956], [0.789, 12.76, 14.949], [8.894, 8.963, 4.971], [13.61, 10.157, 13.542], [5.879, 12.118, 4.703], [9.44, 0.443, 12.712], [4.598, 12.454, 14.73]]}}, "structure_relaxed_by_dft": {"cubic_cell_side_angstrom": 15.15, "positions_angstrom": {"As": [[6.435, 14.927, 2.065], [3.902, 8.346, 6.12], [10.86, 0.559, 1.32], [2.393, 10.342, 3.437], [4.554, 7.124, 2.605], [1.329, 1.631, 3.943], [7.546, 7.252, 9.039], [2.966, 1.341, 2.065], [2.001, 14.84, 5.421], [2.648, 3.285, 5.243], [7.652, 1.519, 0.817]], "Sb": [[8.045, 7.306, 2.836], [4.328, 13.186, 11.803], [5.247, 3.52, 11.802], [14.937, 11.225, 6.45], [10.946, 7.384, 14.262], [14.979, 13.177, 2.544], [7.558, 3.428, 7.404], [11.548, 7.402, 8.347], [0.743, 13.487, 11.739], [10.188, 12.095, 7.899], [13.805, 3.841, 9.385], [12.884, 4.623, 1.193], [0.233, 6.675, 8.077], [10.168, 0.391, 9.472], [13.736, 13.36, 13.728], [2.525, 6.02, 15.149], [5.265, 9.488, 14.564], [5.885, 9.558, 10.819], [3.927, 1.515, 8.497]], "Te": [[13.901, 4.634, 5.072], [9.593, 8.758, 9.958], [9.552, 3.187, 9.384], [13.268, 7.471, 0.904], [5.483, 1.574, 14.455], [7.032, 3.397, 2.601], [14.035, 8.641, 9.755], [8.239, 6.501, 12.625], [2.825, 7.693, 8.458], [7.357, 12.924, 0.551], [13.777, 3.997, 13.65], [0.729, 4.74, 2.083], [6.301, 6.346, 14.648], [6.308, 0.566, 11.87], [9.929, 4.767, 0.556], [3.329, 10.365, 11.48], [8.804, 6.104, 7.049], [13.307, 1.218, 2.052], [12.038, 4.092, 7.16], [6.953, 0.32, 8.745], [5.973, 6.271, 4.672], [12.029, 12.815, 9.992], [4.304, 3.625, 2.114], [6.919, 12.171, 11.025], [5.788, 9.472, 2.312], [2.556, 13.367, 3.198], [1.404, 2.562, 7.479], [1.277, 2.476, 0.367], [12.217, 5.878, 10.661], [11.477, 12.156, 3.541], [12.474, 1.861, 4.656], [10.962, 13.064, 0.952], [9.629, 9.283, 0.805], [11.875, 9.577, 12.45], [14.907, 10.396, 3.242], [14.632, 14.017, 5.73], [12.077, 10.564, 6.437], [4.209, 6.272, 12.538], [10.645, 12.568, 12.384], [11.657, 1.307, 14.062], [0.206, 6.35, 13.34], [11.553, 8.294, 3.218], [0.308, 11.014, 9.268], [14.358, 7.471, 5.603], [7.889, 14.768, 4.313], [10.49, 5.594, 3.631], [6.471, 12.83, 7.951], [2.296, 7.625, 3.963], [0.369, 15.115, 9.512], [3.018, 10.912, 5.974], [9.756, 2.594, 4.205], [8.77, 11.793, 4.269], [2.534, 2.609, 11.607], [8.062, 10.174, 13.745], [4.718, 1.695, 5.738], [6.19, 9.288, 7.882], [2.237, 0.349, 13.31], [2.204, 8.777, 0.201], [2.935, 13.865, 8.839], [1.652, 5.929, 10.988], [9.382, 3.988, 13.034], [10.64, 14.66, 6.772], [12.773, 1.461, 10.535], [5.364, 4.476, 8.903], [1.094, 12.757, 15.095], [9.167, 8.987, 4.904], [14.141, 10.593, 13.792], [5.786, 13.056, 5.164], [9.516, 0.07, 12.772], [4.755, 12.435, 14.837]]}}, "run_times": ["melt and quench on a learned NEP in LAMMPS, and an anneal on PET-MAD-S 1.6, 6 runs (100 atoms): 1,207 to 1,820 s each on 4 vCPUs (AMD EPYC).", "r²SCAN+rVV10 relaxation in VASP, 6 runs (100 atoms): 884 to 2,157 s each on 16 vCPUs (AMD EPYC, Intel Xeon).", "r²SCAN response to a field in VASP, with no result, 3 runs: 72 to 135 s each on 16 vCPUs (AMD EPYC, Intel Xeon).", "r²SCAN+rVV10 elastic constants in VASP, 6 runs (100 atoms): 1,162 to 1,923 s each on 16 vCPUs (AMD EPYC, Intel Xeon).", "HSE06 levels in VASP, 4 runs (100 atoms): 169 to 274 s each on 16 vCPUs (AMD EPYC, Intel Xeon).", "r²SCAN optical spectrum in VASP, 4 runs (100 atoms): 413 to 998 s each on 16 vCPUs (AMD EPYC, Intel Xeon).", "r²SCAN response to a field in VASP (100 atoms): 6,310 s on 16 vCPUs (AMD EPYC).", "r²SCAN+rVV10 force constants in VASP (100 atoms): 940 s on 16 vCPUs (AMD EPYC)."]}